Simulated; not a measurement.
{"formula": "CaV0.875Zr0.125O3", "space_group": "Pnma", "property": "random alloy", "of": {"alloy": "CaV1-xZrxO3", "x": 0.125}, "method": {"name": "r²SCAN+U (U = 1 eV on V) on a special quasirandom cell of 80 atoms, at 0 K and without the entropy of mixing; the gap is HSE06's without spin–orbit coupling, from that cell's highest filled level to its lowest empty one", "program": "The DFT code, and icet 4.0 for the arrangement", "known_error": "In our tests on seven magnetic oxides of Ti or V, HSE06's gap was 0.9 to 2.2 eV wider than the measured one."}, "notes": ["The gap is that of one small arrangement, whose outermost levels may lie on a few atoms, so it can differ in a larger cell.", "In our tests two codes' mixing energies differed by up to 1.3 meV per atom, which here would be 0.06 eV in the interaction parameter.", "HSE06 can hold up the moments of an open d shell, and open a false gap in a compound that is really a metal, or make a real gap far too wide.", "r²SCAN+U can choose the wrong magnetic order for an end member, or give one to a crystal that really has none.", "The cell holds only 2 Zr atoms, so it is a rough stand-in for a random alloy.", "The distances are means over each shared site's 6 nearest atoms."], "caution": "Some of these results are doubtful; see the notes after them.", "structure": {"cell": {"a": 5.383, "b": 7.679, "c": 5.35}, "sites": [["Ca", "4c", 0.0378, 0.25, 0.4942], [{"V": 0.875, "Zr": 0.125}, "4a", 0, 0, 0], ["O", "4c", 0.4807, 0.25, 0.5734], ["O", "8d", 0.2155, 0.5377, 0.7012]], "relaxed_in": "r²SCAN+U", "starting_structure": "one between the relaxed CaVO3 and CaZrO3, both begun in the structure of CaVO3, which is a calculated one from the Materials Project"}, "values": {"band_gap_eV": 1.88, "mixing_energy_meV_per_atom": 10.9, "interaction_parameter_eV_per_shared_site": 0.499, "formation_energy_eV_per_atom": -3.025, "net_spin_moment_μB_per_atom": null, "mean_sizes_of_spin_moments_in_atomic_spheres_μB": {"V": 0.76}, "density_g_per_cm3": 4.33, "volume_Å3_per_atom": 11.06, "volume_above_vegards_law_percent": 0.4, "mean_nearest_neighbour_distances_Å": {"V–O": 1.94, "Zr–O": 2.06}}, "ground_state": {"method": "r²SCAN+U", "program": "dft", "energy_above_hull_meV_per_atom": 14}, "notes_on_the_results": {"notes": ["Among measured and predicted phases the hull is of CaVO3 (P2_1/c) and CaZrO3 (Pnma), and lies 3 meV per atom below the end members in this structure, from which the mixing energy is taken.", "The cell's spins were started in the antiferromagnetic order that was found for CaVO3, with its ions' orbitals filled as in the end members. No other start was tried, so a lower state may exist, and a real alloy's spins may be disordered. The mixing energy is taken from each end member's own lowest state, which for CaZrO3 has no moments.", "The cell's net moment of 0.03 μB per atom doesn't count as a value, since it depends on how this one arrangement shares the atoms between the two directions of spin.", "A U can give moments to a compound with one d electron that really has none, as it does the metal SrVO₃, and VO₂, whose ions really pair. An end member here has similarly small moments, so the alloy's values may share that doubt.", "The structure is the supercell's average, in CaVO3's symmetry, and the atoms lie up to 0.22 Å from its sites. A learned potential took the relaxation's first steps, and DFT finished it.", "The formation energy is relative to fcc Ca, V's fitted energy, ω-Zr (not its usual form) and O₂'s fitted energy."]}, "run_times": {"this_property": ["r²SCAN+U single point, 5 runs (20 atoms): from 13 s (150 k-points, light settings) to 21 s (36 k-points, spin-polarised) on 4 vCPUs (AMD EPYC), summing to 77 s.", "r²SCAN+U single point, 22 runs (spin-polarised): from 10 s (20 atoms, 192 k-points, light settings) to 60 s (40 atoms, 96 k-points, light settings) on 16 vCPUs, summing to 9.4 min.", "r²SCAN+U search for the lowest filling of the orbitals, 2 runs (20 atoms, 18 k-points, spin-polarised, light settings): 15 s to 5.1 min each on 4 vCPUs (AMD EPYC).", "r²SCAN+U relaxation, 2 runs (20 atoms, spin-polarised): 18 s (96 k-points, 10 steps) and 42 s (200 k-points, 8 steps) on 16 vCPUs (AMD EPYC).", "r²SCAN+U single point with band energies, 3 runs (20 atoms, 200 k-points, spin-polarised): from 16 s (bands at 10 k-points) to 32 s (bands at 181 k-points) on 16 vCPUs (AMD EPYC), summing to 73 s.", "The learned potential PET-MAD, first guess at the structure, which DFT may not use (20 atoms): 12 s on 4 vCPUs (AMD EPYC).", "r²SCAN single point, 3 runs (20 atoms): from 14 s (36 k-points, spin-polarised) to 17 s (150 k-points) on 4 vCPUs (AMD EPYC), summing to 46 s.", "r²SCAN relaxation, 2 runs (20 atoms): 14 s (36 k-points, 4 steps) and 16 s (24 k-points, 6 steps) on 4 vCPUs (AMD EPYC).", "r²SCAN single point with band energies, 2 runs (20 atoms, 150 k-points): 9 s (bands at 15 k-points) and 12 s (bands at 72 k-points) on 16 vCPUs (AMD EPYC).", "The learned potential PET-OMat, relaxations of the shaken end members, with the choice of their supercell (80 atoms): 44 s on 4 vCPUs (AMD EPYC).", "icet and the learned potential PET-OMat, search for a special quasirandom structure, and its relaxation to start DFT from (80 atoms): 36 s on 4 vCPUs (AMD EPYC).", "r²SCAN+U relaxation, unconverged (80 atoms, 3×3×3 k-mesh, spin-polarised, 6 steps): 16 min on 16 vCPUs (AMD EPYC).", "r²SCAN+U relaxation (80 atoms, 3×3×3 k-mesh, spin-polarised, 6 steps): 6.8 min on 16 vCPUs (AMD EPYC).", "r²SCAN+U single point (80 atoms, 48 k-points, spin-polarised): 5.5 min on 16 vCPUs (AMD EPYC).", "r²SCAN+U single point with band energies, 2 runs (80 atoms, 48 k-points, spin-polarised): 6.9 min (bands at 30 k-points) and 13 min (bands at 119 k-points) on 16 vCPUs (AMD EPYC).", "HSE06 single point with band energies (80 atoms, 8 k-points, bands at 1 k-point, spin-polarised): 4.3 min on 32 vCPUs (AMD EPYC).", "Together these used 19 vCPU-hours.", "Its runs, timed or not, include those on its pure end members."]}}